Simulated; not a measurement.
{"series": "Exchange of hydroxide, oxide or water for C₂H₄O₂, to give As(III) with n × acetate, at a net charge of 0", "what_changes": "the number of ligands, n", "about": "These values are gathered from the members' own records, and the series may have further members that aren't given here. A pair of members is compared in the methods that have both. The methods disagree on it if two put it in opposite orders, each by more than any stated margin, and it's otherwise too close to tell if one is within that margin. Signs are counted likewise. A percentage is null where the mean size is within the margin. Agreement between methods doesn't show that they're right.", "quantities": [{"quantity": "log₁₀ K of exchange, with 12 outer waters", "methods_and_checks": ["Single points in def2-TZVPD and SMD water, with any CCSD(T) in a local approximation (DLPNO) and near its basis limit, on B3LYP-D4's structures and vibrations of the lowest forms that a learned potential proposed, at 25 °C. Any CCSD(T) has ωB97M-V's outer waters. All methods share their arrangements, which scatter by about 6 kJ/mol a solute, so small differences between members may be chance. We found too few measured constants of this sort to check it. As a rough guide, this is the check of our binding constants. Against 553 binding constants that were measured, or follow from measured constants, ωB97M-V's values with 12 outer waters were 2.5 powers of ten off on average (50% of their mean size), with a mean error of +1.8."], "members": [{"member": "n = 1", "note": "[As(OH)₃] + C₂H₄O₂ ⇌ [As(C₂H₃O₂)(OH)₂] + H₂O. Its record lists a doubt.", "ωB97M-V": -0.6, "PBE0-D3(BJ)": -1.4, "r²SCAN-D4": -1.3, "CCSD(T)": -0.5}, {"member": "n = 2", "note": "[As(C₂H₃O₂)(OH)₂] + C₂H₄O₂ ⇌ [As(C₂H₃O₂)₂(OH)(H₂O)].", "ωB97M-V": -4.3, "PBE0-D3(BJ)": -6.0, "r²SCAN-D4": -5.8}], "agreement": {"margin": 0.5, "all methods": {"on_each_member's_sign": {"agree": 1, "disagree": 0, "too_close_to_tell": 1}, "on_each_pair's_order": {"agree": 1, "disagree": 0}}, "PBE0-D3(BJ) against ωB97M-V": {"on_each_member's_sign": {"agree": 2, "disagree": 0}, "on_each_pair's_order": {"agree": 1, "disagree": 0}, "mean_difference": -1.25, "mean_absolute_difference_as_percent_of_the_mean_size": 51.0, "mean_absolute_difference_in_changes_between_members_as_percent_of_their_mean_size": 24.3}, "r²SCAN-D4 against ωB97M-V": {"on_each_member's_sign": {"agree": 2, "disagree": 0}, "on_each_pair's_order": {"agree": 1, "disagree": 0}, "mean_difference": -1.1, "mean_absolute_difference_as_percent_of_the_mean_size": 44.9, "mean_absolute_difference_in_changes_between_members_as_percent_of_their_mean_size": 21.6}}}, {"quantity": "log₁₀ K of exchange, with no outer waters", "methods_and_checks": ["Single points in def2-TZVPD and SMD water, with any CCSD(T) in a local approximation (DLPNO) and near its basis limit, on B3LYP-D4's structures and vibrations of the lowest forms that a learned potential proposed, at 25 °C. Each species' form was chosen by ωB97M-V, allowing for outer waters, and so needn't be its lowest without them, or in another method. We found too few measured constants of this sort to check it. As a rough guide, this is the check of our binding constants. Against 553 binding constants that were measured, or follow from measured constants, ωB97M-V's values with no outer waters were 9.3 powers of ten off on average (185% of their mean size), with a mean error of +9.3."], "members": [{"member": "n = 1", "note": "[As(OH)₃] + C₂H₄O₂ ⇌ [As(C₂H₃O₂)(OH)₂] + H₂O. Its record lists a doubt.", "ωB97M-V": -2.8, "PBE0-D3(BJ)": -3.1, "r²SCAN-D4": -3.1, "LC-ωPBE-D3(BJ)": -3.0, "CCSD(T)": -2.8}, {"member": "n = 2", "note": "[As(C₂H₃O₂)(OH)₂] + C₂H₄O₂ ⇌ [As(C₂H₃O₂)₂(OH)] + H₂O.", "ωB97M-V": -3.7, "PBE0-D3(BJ)": -3.8, "r²SCAN-D4": -3.5, "LC-ωPBE-D3(BJ)": -4.0, "CCSD(T)": -3.2}], "agreement": {"margin": 0.5, "all methods": {"on_each_member's_sign": {"agree": 2, "disagree": 0}, "on_each_pair's_order": {"agree": 0, "disagree": 0, "too_close_to_tell": 1}}, "PBE0-D3(BJ) against ωB97M-V": {"on_each_member's_sign": {"agree": 2, "disagree": 0}, "on_each_pair's_order": {"agree": 1, "disagree": 0}, "mean_difference": -0.2, "mean_absolute_difference_as_percent_of_the_mean_size": 6.2, "mean_absolute_difference_in_changes_between_members_as_percent_of_their_mean_size": 22.2}, "r²SCAN-D4 against ωB97M-V": {"on_each_member's_sign": {"agree": 2, "disagree": 0}, "on_each_pair's_order": {"agree": 0, "disagree": 0, "too_close_to_tell": 1}, "mean_difference": -0.05, "mean_absolute_difference_as_percent_of_the_mean_size": 7.7, "mean_absolute_difference_in_changes_between_members_as_percent_of_their_mean_size": 55.6}, "LC-ωPBE-D3(BJ) against ωB97M-V": {"on_each_member's_sign": {"agree": 2, "disagree": 0}, "on_each_pair's_order": {"agree": 1, "disagree": 0}, "mean_difference": -0.25, "mean_absolute_difference_as_percent_of_the_mean_size": 7.7, "mean_absolute_difference_in_changes_between_members_as_percent_of_their_mean_size": 11.1}, "CCSD(T) against ωB97M-V": {"on_each_member's_sign": {"agree": 2, "disagree": 0}, "on_each_pair's_order": {"agree": 0, "disagree": 0, "too_close_to_tell": 1}, "mean_difference": 0.25, "mean_absolute_difference_as_percent_of_the_mean_size": 7.7, "mean_absolute_difference_in_changes_between_members_as_percent_of_their_mean_size": 55.6}}}, {"quantity": "the product's shortest bond from the centre to that ligand, in Å", "methods_and_checks": ["B3LYP-D4 in C-PCM water, with no outer waters. Each species' form was chosen by ωB97M-V, allowing for outer waters, and so needn't be its lowest without them, or in another method."], "members": [{"member": "n = 1", "note": "In [As(C₂H₃O₂)(OH)₂].", "B3LYP-D4": 1.919}, {"member": "n = 2", "note": "In [As(C₂H₃O₂)₂(OH)].", "B3LYP-D4": 1.866}]}]}